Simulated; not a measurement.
{"formula": "SrCdPF", "space_group": "P4/nmm", "property": "Bader charges", "method": {"name": "r²SCAN, with Bader's analysis of the density", "program": "our DFT code", "known_error": "In our tests on over 100 crystals, our DFT code's and VASP's mean charges of an element differed by 0.01 e in the median, and by about 0.3 e at most, in perchlorates, where our DFT code's match a calculation with all the electrons."}, "notes": ["A Bader charge is not an oxidation state: in a salt it's usually smaller, and in an alloy it also counts how the atoms share the space.", "Our own script averages the atoms' charges, and gives any maximum of the density on a bond between two like atoms of a non-metal or metalloid to those atoms.", "The remaining notes are on the crystal's structure and ground state.", "The gap in r²SCAN is typically 20 to 30% too narrow, by our tests."], "values": {"mean_charges_e": {"Sr": 1.63, "Cd": 0.48, "P": -1.24, "F": -0.87}, "mean_basin_volumes_Å3": {"Sr": 17.9, "Cd": 18.9, "P": 29.7, "F": 14.5}}, "structure": {"origin_choice": 2, "cell": {"a": 4.219, "c": 9.098}, "sites": [["Sr", "2c", 0.25, 0.25, 0.3532], ["Cd", "2a", 0.75, 0.25, 0], ["P", "2c", 0.25, 0.25, 0.8163], ["F", "2b", 0.75, 0.25, 0.5]], "relaxed_in": "r²SCAN", "starting_structure": "a calculated one from the Alexandria database"}, "ground_state": {"method": "r²SCAN", "program": "our DFT code", "energy_above_hull_meV_per_atom": 39, "magnetic_order": "none"}, "run_times": {"this_property": ["Our DFT code, r²SCAN single point with Bader charges (8 atoms, 256 k-points): 28 s on 4 vCPUs (Intel Xeon)."]}}